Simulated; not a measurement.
{"subject": "Diffusion of one Ag adatom on bare Si(100), with buckled dimers (p(2×2))", "series": ["Adatoms on bare Si(100), with buckled dimers (p(2×2)), in which the adatom changes", "Ag adatoms on bare faces of compounds and semiconductors, in which the substrate changes"], "substrate": "The cell has H₁₆Si₅₆ and one adatom, in 10.87 × 10.87 Å at 90°, and is 24.7 Å high. The slab was cut from the bulk crystal, with 7 atomic layers and an H-capped back. The lowest 2 layers and their H are held. Its lattice constants are r²SCAN+rVV10's. The p(2×2) buckling stands in for the real face's closely related c(4×2). The clean slab was relaxed in each semilocal method, also from one random shake, which found nothing lower by over 0.02 eV.", "method": {"r²SCAN+rVV10": "Plane-wave PAW in the DFT code, with a cutoff of 510 eV (the middle of a smooth one), 2 × 2 k-points shifted off Γ, Gaussian smearing of 0.01 eV extrapolated to zero, and a dipole correction. Spin is collinear, with a free moment. Each site and saddle is converged to 0.03 eV/Å on DFT's own forces, and each saddle's DFT curvature along its path is negative or nearly zero, unless a doubt says otherwise. Forces had an SCF tolerance of 1e-6 eV an atom, which is looser than the default. Each energy had the default, and the program's search for lower electronic states.", "rev-vdW-DF2": "Converged in the same way in the same cell, with a cutoff of 510 eV. Its points began at r²SCAN+rVV10's, and it had no search of its own for other sites or paths.", "PBEsol": "Converged in the same way in the same cell, with a cutoff of 510 eV. r²SCAN+rVV10's points didn't give its barriers, so it had a search of its own, from those paths.", "HSE06+D3(BJ)": "Single points on r²SCAN+rVV10's structures, at 510 eV, with the search for lower electronic states. D3 has its published weights, under which its coefficients can jump along a path, so the barriers are HSE06's without it. Only each route's highest saddle was repeated.", "search": "The learned potential PET-MAD-S v1.6.0 and then PET-OMat-S v1.0.0, corrected to this case's 93 r²SCAN+rVV10 points, proposed the structures. From 17 unlike places it found 6 sites and traced 10 paths between sites. Exchange with the surface's atoms isn't covered. Every energy here is DFT's, but which sites a saddle joins, and the stability of each point in other directions, rest on that corrected potential. One more round let routes stop at minima beneath the surface that lie above the lowest site, and gave no clearly lower route on the corrected potential.", "left_out": "The energies have no zero-point or thermal part, and no spin–orbit coupling. The cell is neutral, and the surface has no defects but those named."}, "known_errors": ["Against 87 measured barriers on flat faces, mostly of metals, r²SCAN+rVV10's median error is 26% (0.08 eV), more often too high than too low, which misses our mark of 20%. Between cases that share an adatom or a substrate and differ by over 0.1 eV, it has the right order in 169 of 186 pairs, with a mean error of 47% of the mean difference. The measurements have errors too, and those of different laboratories sometimes differ severalfold. Only 9 of them aren't on metals (Ge(001), Si(001), TiO2(110), graphene), and there the median error is 31% (0.09 eV), or 26% in PBEsol.", "Against 26 measured adsorption energies of metal atoms, nearly all on metals, r²SCAN+rVV10's median error is 26% (0.53 eV; always guessing the measured median gives 15%), and it binds too strongly in 21. That misses our mark of 10%.", "A harder search from other starts, begun on another potential, was made for 19 random cases of this sort (4 slower ones, on the less symmetric faces above all, had not ended, and may do worse). It changed 1 of 18 barriers by over 0.03 eV (+0.12 eV), and 3 more had a value in only one of the searches. Rearranged structures are only met by chance, and it met one over 0.1 eV below the usual search's lowest in 4 of those cases. In one its lowest site was 0.1 eV (3%) lower.", "Thicker or wider slabs of this sort weren't tried with an adatom."], "meanings": "An adsorption energy is from the clean slab and the free atom, and is negative where the atom binds. A barrier for hopping is the highest saddle on the lowest route that was found from the adatom's lowest site to a copy of it, less that site's energy. A structure counts as rearranged, and not as a site, if an atom of the slab has left its place, or if the adatom lies over 2 Å below where it would touch the slab from above (by covalent radii).", "doubts": ["Some of these results are doubtful; see the notes after them."], "energies_eV": {"adsorption energy": {"r²SCAN+rVV10": -2.785, "rev-vdW-DF2": -2.393, "PBEsol": -2.673}}, "agreement_between_methods": ["The barrier for hopping spans 0.176 eV among these 4 methods, or 42% of their mean size.", "The adsorption energy spans 0.392 eV among these 4 methods, or 15% of their mean size.", "They agree on the sign of each energy that more than one of them gives."], "rates_per_second": {"about": "At 25, 100, 250 and 400 °C, for crossing one copy of that saddle from the site that its barrier counts from, by transition-state theory with no tunnelling or recrossing. Every method takes r²SCAN+rVV10's prefactors, which treat the adatom alone, on a held slab, as a quantum harmonic oscillator. The prefactors haven't been checked against measurements, and an error of 0.1 eV in a barrier changes a rate 49-fold at 25 °C and 5.6-fold at 400 °C."}, "sites_and_saddles_in_r²SCAN+rVV10": {"lowest site": {"nearest_neighbours_A": "1 Si at 2.49, 1 Si at 2.54", "height_over_the_clean_slab's_outermost_atom_A": 0.82, "most_displaced_atom_of_the_slab": "Si, by 0.84 Å", "adatom's_Bader_charge_e": 0.03, "adatom's_Hirshfeld_moment_muB": 0.0, "cell's_moment_muB": 1.0, "highest_filled_and_lowest_empty_level_at_the_sampled_k_points_from_the_vacuum_eV": {"r²SCAN+rVV10": [-5.07, -4.59]}, "atoms_around_the_adatom_A": "Ag 0.00 0.00 0.00; Si 1.62 -1.61 -0.99; Si -1.68 1.68 -0.89; Si -2.72 0.12 -2.33; Si -0.11 2.72 -2.34; Si 0.06 -2.81 -2.31; Si 2.81 -0.06 -2.31; Si -1.36 -1.39 -3.56; Si 1.39 1.36 -3.56"}, "other site 1": {"energy_over_the_lowest_site_eV": 0.633, "nearest_neighbours_A": "1 Si at 2.35", "height_over_the_clean_slab's_outermost_atom_A": 2.03, "most_displaced_atom_of_the_slab": "Si, by 0.29 Å", "adatom's_Bader_charge_e": -0.07, "adatom's_Hirshfeld_moment_muB": 0.0, "atoms_around_the_adatom_A": "Ag 0.00 0.00 0.00; Si 0.31 -0.32 -2.31; Si 1.95 -1.95 -2.78; Si 1.20 1.49 -3.54; Si -1.50 -1.20 -3.54; Si 3.25 2.23 -2.79; Si -2.24 -3.25 -2.79"}}, "in_the_other_searches": {"PBEsol": {"lowest site": {"nearest_neighbours_A": "2 Si at 2.50, 1 Si at 2.94, 1 Si at 2.96", "size_of_the_adatom's_moment_muB": 0.0}, "saddle of the easiest hop": {"nearest_neighbours_A": "1 Si at 2.42, 1 Si at 2.56", "size_of_the_adatom's_moment_muB": 0.0}}}, "clean_surface": {"band_edges_on_a_Γ_centred_2x2_mesh_from_the_vacuum_eV": {"r²SCAN+rVV10": [-5.36, -4.98]}, "the_same_at_the_k_points_of_the_adatom's_runs,_which_can_miss_the_edges": {"r²SCAN+rVV10": [-5.35, -4.9]}}, "free_atom": {"moment_muB": {"r²SCAN+rVV10": 1.0, "rev-vdW-DF2": 1.0, "PBEsol": 1.0}}, "notes_on_the_results": {"doubts": ["The search in PBEsol ended with a site or path that DFT hadn't converged and that might change a barrier.", "The separate search in PBEsol gave a lower barrier for hopping in any other direction. Its saddle isn't quite r²SCAN+rVV10's, so the difference may be a missed path's, and not the functional's.", "In r²SCAN+rVV10 the other site 1 has partly filled or nearly touching levels, so the energy and moment there may depend on the cell and the k-mesh, and no polaron was sought.", "For the lowest site, saddle of the hop in the easiest direction, saddle of the hop in another direction and clean slab, the program warned in HSE06+D3(BJ) that D3's coefficients switch near this geometry, which affects the adsorption energy."]}, "run_times": ["r²SCAN+rVV10 relaxation of a clean slab (72 atoms): 61 s on 16 vCPUs (AMD EPYC).", "search for sites and paths on the learned potential PET-MAD-S v1.6.0 (73 atoms): 225 s on 8 vCPUs (Intel Xeon).", "r²SCAN+rVV10 single points that steer the search in the DFT code, 21 runs (73 atoms): 27 to 160 s each on 16 vCPUs (AMD EPYC, AMD EPYC 9755, Intel Xeon, Intel Xeon 6975P-C).", "search for sites and paths on the learned potential PET-OMat-S v1.0.0, corrected to the DFT points so far, 8 runs (73 atoms): 212 to 2,148 s each on 8 vCPUs (AMD EPYC).", "r²SCAN+rVV10 points that settle a minimum, and its search for lower states, in the DFT code, 2 runs (73 atoms): 201 to 266 s each on 16 vCPUs (Intel Xeon).", "r²SCAN+rVV10 points that settle a saddle, and its search for lower states, in the DFT code, 9 runs (73 atoms): 190 to 2,653 s each on 16 vCPUs (AMD EPYC 9755, Intel Xeon, Intel Xeon 6975P-C).", "r²SCAN+rVV10 single point of a clean slab, with the search for lower states, in the DFT code (72 atoms): 67 s on 16 vCPUs (AMD EPYC).", "r²SCAN+rVV10 states of a free atom in the DFT code (1 atoms): 31 s on 8 vCPUs (AMD EPYC).", "r²SCAN+rVV10 single point of a clean slab, for its band edges, in the DFT code (72 atoms): 7 s on one H100.", "r²SCAN+rVV10 single points for the adatom's vibrations in the DFT code, 3 runs (73 atoms): 128 to 227 s each on 16 vCPUs (AMD EPYC, Intel Xeon).", "rev-vdW-DF2 relaxation of a clean slab, 2 runs (72 atoms): 26 to 85 s each on 16 vCPUs (AMD EPYC).", "rev-vdW-DF2 single point of a clean slab, with the search for lower states, in the DFT code (72 atoms): 47 s on 16 vCPUs (AMD EPYC).", "rev-vdW-DF2 states of a free atom in the DFT code (1 atoms): 23 s on 8 vCPUs (AMD EPYC).", "rev-vdW-DF2 points that settle a minimum, and its search for lower states, in the DFT code (73 atoms): 129 s on 16 vCPUs (AMD EPYC).", "rev-vdW-DF2 points that settle a saddle, and its search for lower states, in the DFT code, 4 runs (73 atoms): 138 to 249 s each on 16 vCPUs (Intel Xeon, Intel Xeon 6975P-C).", "PBEsol relaxation of a clean slab, 2 runs (72 atoms): 13 to 61 s each on 16 vCPUs (AMD EPYC).", "PBEsol single point of a clean slab, with the search for lower states, in the DFT code (72 atoms): 36 s on 16 vCPUs (AMD EPYC).", "PBEsol states of a free atom in the DFT code (1 atoms): 12 s on 8 vCPUs (AMD EPYC).", "PBEsol points that settle a minimum, and its search for lower states, in the DFT code, 14 runs (73 atoms): 65 to 296 s each on 16 vCPUs (AMD EPYC, AMD EPYC 9755, Intel Xeon).", "PBEsol points that settle a saddle, and its search for lower states, in the DFT code, 37 runs (73 atoms): 67 to 1,646 s each on 16 vCPUs (AMD EPYC, AMD EPYC 9755, Intel Xeon, Intel Xeon 6975P-C).", "PBEsol single points that steer the search in the DFT code, 84 runs (73 atoms): 17 to 132 s each on 16 vCPUs (AMD EPYC, AMD EPYC 9755, Intel Xeon, Intel Xeon 6975P-C, Intel Xeon Platinum 8375C, Intel Xeon Platinum 8488C).", "search for sites and paths on the learned potential PET-OMat-S v1.0.0, corrected to the DFT points so far, 16 runs (73 atoms): 881 to 5,992 s each on 16 vCPUs (AMD EPYC).", "HSE06+D3(BJ) single point of a clean slab, with the search for lower states, in the DFT code (72 atoms): 26 s on one H100.", "HSE06+D3(BJ) states of a free atom in the DFT code (1 atoms): 24 s on 8 vCPUs (AMD EPYC).", "HSE06+D3(BJ) single point of a clean slab, for its band edges, in the DFT code (72 atoms): 10 s on one H100.", "HSE06+D3(BJ) single points, with the search for lower states, in the DFT code (73 atoms): 56 s on one H100."]}